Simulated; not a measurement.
{"formula": "RbAg2TaCl8", "space_group": "P-1", "property": "relaxed structure and formation energy", "method": {"name": "r²SCAN+rVV10", "program": "dft"}, "notes": ["A learned potential took the relaxation's first steps, and DFT finished it. No distortion of lower symmetry was looked for, except any that an order of spins or orbitals brings, so the crystal may be unstable against one.", "The values with spin–orbit coupling rest on a further run, with no atom moved. All the others leave it out.", "The hull is built from a list of measured and predicted phases of these elements, in the same method. Most of those were relaxed by a learned potential and then loosely by DFT, which in a few left the potential's cell as it was.", "In our tests the cohesive energies of 22 transition metals missed by 0.4 eV per atom on average, and a compound carries its elements' errors in proportion.", "A label such as Cl1 counts that element's sites, in the structure's order.", "The formation energy is relative to bcc Rb, fcc Ag, bcc Ta and Cl₂ molecules.", "Our list of phases has no other structure of this formula, so none was compared.", "r²SCAN+rVV10 puts Cu's and Ag's filled d levels too high, so such a compound's gap is typically 1 to 2 eV too narrow, and can close."], "caution": "Some of these results are doubtful; see the notes after them.", "structure": {"cell": {"a": 6.782, "b": 6.082, "c": 7.633, "alpha": 78.48, "beta": 81.85, "gamma": 86.95}, "sites": [["Rb", "1a", 0, 0, 0], ["Ag", "2i", 0.5158, 0.6169, 0.1792], ["Ta", "1g", 0, 0.5, 0.5], ["Cl", "2i", -0.0631, 0.5853, 0.7894], ["Cl", "2i", 0.199, 0.8178, 0.3965], ["Cl", "2i", 0.2857, 0.2829, 0.5824], ["Cl", "2i", 0.4303, 0.791, 0.8698]], "relaxed_in": "r²SCAN+rVV10", "before_relaxation": {"source": "a calculated one from the Alexandria database", "space_group": "P-1", "cell": {"a": 6.283, "b": 7.526, "c": 9.288, "alpha": 68.23, "beta": 83.5, "gamma": 86.71}, "sites": [["Rb", "1a", 0, 0, 0], ["Ag", "2i", 0.4949, 0.4623, 0.175], ["Ta", "1g", 0, 0.5, 0.5], ["Cl", "2i", 0.0973, 0.4854, 0.7461], ["Cl", "2i", 0.1698, 0.7964, 0.3758], ["Cl", "2i", 0.3232, 0.3344, 0.4616], ["Cl", "2i", 0.4766, 0.788, 0.9532]]}}, "values": {"formation_energy_eV_per_atom": -1.404, "energy_above_hull_meV_per_atom": 82, "cohesive_energy_eV_per_atom": 3.57, "band_gap_eV": 1.15, "gap_is_direct": false, "least_direct_gap_eV": 1.23, "density_g_per_cm3": 4.17, "volume_Å3_per_atom": 25.44, "magnetic_order": "none", "formation_energy_with_spin_orbit_eV_per_atom": -1.402, "band_gap_with_spin_orbit_eV": 1.07, "least_direct_gap_with_spin_orbit_eV": 1.14, "dimensions_of_bonding": 3, "is_polar": false, "nearest_neighbours_Å": {"Ta–Cl": 2.35, "Ag–Cl": 2.52, "Rb–Cl": 3.23}, "neighbours": {"Rb": "10 Cl at 3.23 to 3.65 Å", "Ag": "5 Cl (4 at 2.52 to 2.90 and 1 at 3.33 Å) [2 more Cl at 3.54 to 3.58 Å]", "Ta": "6 Cl (4 at 2.35 and 2 at 2.37 Å) [TaCl₆ octahedron]", "Cl1": "1 Ta at 2.35 Å, 2 Rb at 3.32 and 3.63 Å and 1 Ag at 3.33 Å", "Cl2 and Cl3": "1 Ta at 2.35 to 2.37 Å, 1 Ag at 2.59 to 2.90 Å (Ta–Cl–Ag 98 to 121°) and 1 Rb at 3.45 to 3.65 Å", "Cl4": "2 Ag at 2.52 and 2.58 Å (82° apart) and 1 Rb at 3.23 Å"}, "shortest_distances_of_other_pairs_Å": {"Ag–Ag": 3.36, "Ag–Ta": 3.99}, "lowest_mixture_of_other_formulas": [{"formula": "RbTaCl6", "space_group": "C2/c", "share_of_atoms": 0.667, "formation_energy_eV_per_atom": -1.893, "structure_is_from": "the Materials Project"}, {"formula": "AgCl", "space_group": "Fm-3m", "share_of_atoms": 0.333, "formation_energy_eV_per_atom": -0.673, "structure_is_from": "the Materials Project"}], "energy_above_that_mixture_meV_per_atom": 82}, "notes_on_the_results": {"notes": ["The crystal's relaxation moved far from the starting structure.", "Through its 5 Cl, Ag shares edges with 1 Ag and 1 Ta, and a corner with 1 Ta. Through its 6 Cl, Ta shares edges with 2 Ag, and corners with 2 Ag. That count leaves out Rb.", "No lower state came from starting with parallel or opposed spins.", "The band gap is indirect, from the zone-boundary point k = (0.5, 0.5, 0.5) to Γ. The least direct gap lies at the zone-boundary point k = (0, 0.5, 0). Here k is in the reciprocal axes of the conventional cell."], "on_the_method": {"known_error": "On compounds with a large volume per atom in our tests, it missed measured formation enthalpies by 0.06 eV per atom and volumes by 1.7% on average. Its competing phases and elements may have used any of our builds. Put on one zero, their energies agreed within 0.13 meV per atom in nine of ten, but about one magnetic run in fifty ended in another state."}}, "run_times": {"relaxation_and_ground_state": ["The learned potential PET-MAD, first guess at the structure, which DFT may not use (12 atoms): 12 s on 4 vCPUs (AMD EPYC).", "r²SCAN+rVV10 single point, 2 runs (12 atoms): 10 s (30 k-points, spin-polarised) and 13 s (120 k-points) on 16 vCPUs (Intel Xeon).", "r²SCAN+rVV10 single point, 3 runs (12 atoms, 24 k-points): from 9 s (light settings) to 19 s (spin-polarised, light settings) on 4 vCPUs (Intel Xeon), summing to 44 s.", "r²SCAN+rVV10 relaxation, 2 runs (12 atoms): 10 s (36 k-points, 2 steps) and 28 s (30 k-points, 16 steps) on 16 vCPUs (Intel Xeon).", "r²SCAN+rVV10 single point with band energies, 2 runs (12 atoms, 36 k-points): 12 s (bands at 37 k-points) and 17 s (bands at 140 k-points) on 16 vCPUs (Intel Xeon).", "r²SCAN+rVV10+SOC single point with band energies (12 atoms, 24 k-points, bands at 13 k-points): 13 s on 16 vCPUs (Intel Xeon).", "Together these used 31 vCPU-minutes."]}}